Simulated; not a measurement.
{"step": "SiH2F* → SiHF* + H*", "face": "NiSi(010)", "about": "Part of a network of reactions for the thermal atomic layer deposition of NiSi on itself. The slab was cut from the crystal at rev-vdW-DF2's lattice (a = 5.156, b = 3.364, c = 5.600 Å), and is 6.7 Å thick, with its lowest 40% of atoms held and Ni and Si outermost. In rev-vdW-DF2 its surface energy is 16% above that of the lowest face that was tried, (111), at chemical potentials midway between those of the film's equilibria with its two neighbouring solids. In rev-vdW-DF2's tests of this slab with Cl, CO and an adatom, a finer k-mesh than the energies' moved an energy of adsorption by up to 0.01 eV (0.9%), a wider cell (where the site was the same) by 0.05 eV (3.9%), and more held layers by 0.03 eV (2.3%), where the percentages are of those energies' mean size. Large adsorbates in the wide cell also shift the top atoms sideways, by up to 0.5 Å, which those tests don't cover. ", "method": "Plane-wave PAW DFT in our DFT code. rev-vdW-DF2 made the structures and vibrations, from starts that learned potentials proposed, and r²SCAN+rVV10, optB88-vdW and RPBE are single points on those structures. optB88-vdW is close kin to rev-vdW-DF2, so their agreement shows little, and RPBE has no dispersion, so it binds large fragments too weakly. A star marks what is adsorbed. Each fragment is alone in its cell on a clean face, where a film that grows is crowded and rough. Energies are electronic, with no zero-point energy unless they say so. The slab is Ni40Si40, with its lowest 32 atoms held, in a cell of 1.16 nm² by 22.5 Å, with a dipole correction. Its k-mesh is 2×2 shifted for structures and 3×3 shifted for energies, which are extrapolated from a Gaussian smearing of 0.2 eV. Each energy had a search for lower electronic states. rev-vdW-DF2's also tested for a magnet, and the other methods have spin only where it found one. Wavenumbers are with the slab held still, so by the reduced mass the stretch of a bond to one of its atoms is too low, by up to about half where that atom is much the lighter. Reactants and products are each at their lowest found, and apart, from runs that aren't among those timed here. Atoms count as bonded within 1.22 times the sum of their covalent radii plus 0.1 Å, and hollows of different stacking aren't told apart.", "search": "The learned potential PET-MAD began 18 scans and 40 guesses with the bonds half made, and refined the lowest, which it also tried at 24 other places. Another learned potential climbed from 32 copies of the lowest tops. DFT tried 3 of the lowest paths, and a lower one may exist. Moves between sites and conformers are taken to be faster than the step. One calculator jumped between all these structures, which is the likely cause of any warning on its trajectory's energy.", "known_errors": ["Against 15 barriers of small molecules on Ru, Rh, Ir and NiAl, derived from measurements (three are those of functionals that match molecular beams, one of them RPBE), the mean absolute error was 0.41 eV (46% of the mean size) in rev-vdW-DF2, 0.50 (55%) in r²SCAN+rVV10, 0.35 (39%) in optB88-vdW and 0.16 (18%) in RPBE. On average rev-vdW-DF2 put the 7 from the gas 0.56 eV (77%) too low, the 5 splittings on the surface 0.29 eV (31%) too low and the 3 recombinations 0.28 eV (22%) too high. In rev-vdW-DF2, 29 differences between them of over 0.2 eV (0.87 on average) were 58% off, and 86% had the right sign. So rev-vdW-DF2 missed our pass mark (0.2 eV and 25%, with differences under 50% off and 85% right in sign). RPBE met it. Trends between faces are barely tested. No measured case had a halogen, a precursor or a large ligand, or was on Mo or a silicide.", "A random 162 steps were searched again on PET-MAD alone, about three times as hard and from another seed. In rev-vdW-DF2 its top was over 0.1 eV lower (about 14% of a typical barrier) in 24, and that much higher in 11. Only 10 of the lower ones were converged saddles that lead to the products, and those were at most 0.5 eV lower.", "As a test of the program alone, VASP made r²SCAN+rVV10 single points on the same structures for 1099 steps of smaller fragments without spin. Its barriers differed from our DFT code's by a mean 0.004 eV (0.6% of their mean size), and by at most 0.03."], "outcome": "The top is a saddle that was converged on DFT's forces, with a negative curvature along its mode. DFT relaxations from its two sides gave the structures before and after it. Those could stop at 0.05 eV/Å, so either may be a shelf and no true minimum. DFT also followed that first stretch, and its top lies 0.14 eV lower in rev-vdW-DF2.", "top_above_the_reactants_eV": {"rev-vdW-DF2": 0.17, "r²SCAN+rVV10": 0.22, "optB88-vdW": 0.09, "RPBE": 0.16, "range": "0.13 eV, 81% of their mean size (0.13 eV without RPBE)"}, "reaction_energy_eV": {"rev-vdW-DF2": -0.54, "r²SCAN+rVV10": -0.65, "optB88-vdW": -0.61, "RPBE": -0.55, "range": "0.11 eV, 19% of their mean size (0.11 eV without RPBE)", "signs": "agree"}, "rates": {"about": "By transition-state theory, at kT/h over the highest in free energy of the top and the two sides, with no tunnelling, diffusion or count of equivalent paths. Where two fragments meet, a constant is per site, and is to be multiplied by both coverages. The adsorbate's atoms vibrate harmonically on a rigid slab, with imaginary modes and those under 50 cm⁻¹ raised to that, which understates the entropy of what is loosely bound.", "°C": [200, 300, 400], "forward": {"rev-vdW-DF2_zero_point_change_to_the_top_eV": 0.02, "rev-vdW-DF2_prefactor_over_the_top_at_300_°C_per_s": "5.1e+12", "log10_rate_constant_per_s": {"rev-vdW-DF2": [10.7, 11.1, 11.3], "r²SCAN+rVV10": [10.2, 10.7, 11.0], "optB88-vdW": [11.6, 11.8, 12.0], "RPBE": [10.8, 11.2, 11.4], "range": [1.4, 1.1, 1.0], "range_without_RPBE": [1.4, 1.1, 1.0]}}, "backward": {"rev-vdW-DF2_zero_point_change_to_the_top_eV": -0.04, "rev-vdW-DF2_prefactor_over_the_top_at_300_°C_per_s": "4.0e+12", "log10_rate_constant_per_s": {"rev-vdW-DF2": [5.4, 6.7, 7.6], "r²SCAN+rVV10": [3.7, 5.3, 6.4], "optB88-vdW": [5.6, 6.8, 7.7], "RPBE": [5.4, 6.7, 7.6], "range": [1.9, 1.5, 1.3], "range_without_RPBE": [1.9, 1.5, 1.3]}}}, "in_rev-vdW-DF2": {"apart": {"SiH2F*": "Si to 1 Ni and 2 Si; H to 1 Si; H to 2 Ni", "SiHF*": "Si to 1 Ni and 2 Si; H to 1 Ni", "H*": "H to 1 Si"}, "along_the_path": {"before": {"eV_against_the_top_on_the_structures_mesh": -0.17, "parting_Si2–H3_Å": 1.75, "bonded": "Si to 1 Ni and 2 Si; H to 1 Si; H to 2 Ni"}, "top": {"eV_against_the_top_on_the_structures_mesh": 0.0, "parting_Si2–H3_Å": 2.86, "bonded": "Si to 1 Ni and 2 Si; H to 1 Si; H to 1 Ni"}, "after": {"eV_against_the_top_on_the_structures_mesh": -0.02, "parting_Si2–H3_Å": 3.09, "bonded": "Si to 1 Ni and 2 Si; H to 1 Si; H to 1 Ni"}}, "at_the_top": {"bonds_to_the_slab_Å": {"Si2–Si(s)": [2.3, 2.39], "Si2–Ni(s)": [2.37], "H3–Si(s)": [1.52], "H4–Ni(s)": [1.69]}, "own_bonds_Å": {"F1–Si2": 1.62, "Si2–H4": 1.61}, "bader_charge_e": -0.78, "bader_charges_e": {"F1": -0.85, "Si2": 1.21, "H3": -0.59, "H4": -0.55}, "work_function_eV": {"clean": 5.01, "with_it": 5.2}, "d_band_centre_of_the_bonded_atoms_when_clean_eV": -1.77, "largest_move_of_a_slab_atom_Å": 0.37, "wavenumbers_cm-1": "89 118 139 211 350 430 510 534 827 1134 1503 1894", "structure_Å": "F1 0.00 0.00 2.99; Si2 -0.15 0.25 1.40; H3 -0.23 -2.61 1.43; H4 -1.47 1.16 1.30; Si(s) 1.51 1.12 0.07; Si(s) -0.67 -1.77 0.24; Ni(s) -2.13 0.19 0.09"}}, "doubts": ["Some of these results are doubtful; see the notes after them."], "notes_on_the_results": {"doubts": ["On a rigid slab the saddle has no imaginary mode, so its lowest one is left out of the rates."]}, "run_times": ["a search for a fragment's poses with the learned potential PET-MAD (84 atoms): 293 s on 16 vCPUs (Intel Xeon).", "a search for a step's saddles with the learned potential PET-MAD (84 atoms): 877 s on 16 vCPUs (Intel Xeon).", "rev-vdW-DF2 search for a saddle and its ends in our DFT code, with the learned potential PET-MAD choosing the steps, 3 runs (84 atoms): 563 to 1,922 s each on 16 vCPUs (Intel Xeon).", "rev-vdW-DF2 relaxation of a slab in our DFT code (80 atoms): 40 s on 16 vCPUs (Intel Xeon).", "rev-vdW-DF2 single point on a slab in our DFT code, with a search for lower electronic states, 3 runs (80 to 84 atoms): 25 to 825 s each on 16 vCPUs (AMD EPYC, Intel Xeon).", "r²SCAN+rVV10 single point on a slab in our DFT code, with a search for lower electronic states, 2 runs (80 to 84 atoms): 243 to 368 s each on 16 vCPUs (Intel Xeon).", "optB88-vdW single point on a slab in our DFT code, with a search for lower electronic states, 2 runs (80 to 84 atoms): 44 to 48 s each on 16 vCPUs (AMD EPYC, Intel Xeon).", "RPBE single point on a slab in our DFT code, with a search for lower electronic states, 2 runs (80 to 84 atoms): 28 to 49 s each on 16 vCPUs (AMD EPYC).", "searches for saddles and their ends with a learned potential, and not DFT (84 atoms): 17 s on one shared H100.", "rev-vdW-DF2 force constants of an adsorbate by finite differences in our DFT code (84 atoms): 490 s on 16 vCPUs (Intel Xeon)."]}